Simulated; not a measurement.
{"film": "amorphous In–Ga oxide (In:Ga = 1:2)", "defect": "one F in place of an O", "series": "F atoms in place of O in amorphous In–Ga oxide (In:Ga = 1:2), from site to site", "method": "Plane-wave PAW DFT in our DFT code, at the one k-point (¼, ¼, ¼) and at the film's own fixed lattice. r²SCAN found the structures, with the middle of a smooth cutoff at 330 eV in the searches and then at 540 eV. HSE06, DD-PBE0 and HISS are single points at those structures, at 510 eV. DD-PBE0 has 1/ε∞ = 0.284 of exact exchange, by the film's calculated ε∞, and HISS is a double range-separated hybrid. An even number of electrons was relaxed without spin, and then tested for a lower magnetic state in r²SCAN, but not in the hybrids. \"HSE06, relaxed\" is no single point, but has each structure converged again in HSE06. At each charge DFT relaxed starting structures about the site. Where a first round of those gave a form of the wanted sort, with an even number of electrons, a learned potential proposed more. The lowest form of that sort was taken, which needn't be the lowest in the cell. Where hops were searched, it then settled, step by step, into any lower minimum that it reaches with its charge kept, either over less than 0.2 eV or, if that minimum is no hop away, by a way no higher than its lowest hop. The film wasn't annealed about it. At +1 it's the ion F⁻ at the chosen O's site, or within 2.5 Å of it. At −1, r²SCAN searched for a form that traps two further electrons on metals, of which one lies within 4.2 Å of that site or of the ion. Where there is none, or the level (+1/−1) lies over the conduction edge, it's a shallow donor as far as this search shows, and any such trap is at most metastable. Its starts had the ion at or beside its site, so that form and level are for an ion that has had no time to diffuse away. Parting into a neutral vacancy and a distant ion is often lower, and is estimated apart, where both were calculated. That adds the vacancy's formation energy to that of the added ion that is its cell's lowest in r²SCAN, with no interaction or barrier. Charge 0 wasn't searched, since all three traps of one electron that we tested gave it to the band in a larger cell. A formation energy has the Fermi level at the same method's conduction edge, counts F from ½F₂ and O from ½O₂ at rest, and has Kumagai and Oba's correction for a charge's images. A level (q/q′) is the Fermi level at which those charges' lowest forms tie. Unless they say otherwise, levels are counted from the same method's conduction edge in the perfect cell, with its atoms at rest, so a positive one is in the band. The valence edge is that cell's highest filled level, and a level under it means that the holes would rather be in the band. Two charges' forms may lie at different places, and what is calculated from both then includes the energy of that move. The edges are from a 2×2×2 mesh through Γ. Electrons that spread over more than a quarter of the atoms are the band's, and give no value. Atoms' charges and spins, lengths and harmonic wavenumbers are r²SCAN's, the last with all but the defect's own atoms held. A free energy adds the ideal gases, those atoms' modes and an O₂'s spin states, less the chosen O's three modes for each O of the film that those atoms include or replace, and no other change in the film's vibrations or edges. To see whether the glass itself had relaxed, each of r²SCAN's forms was undone and relaxed, which can miss a gain. A form one hop away wasn't, and may include one. It's the end of a hop that was recorded, and others may end lower. In, Ga and Zn count as bonded to O, F or N within 2.65, 2.35 and 2.5 Å, and to Cl within 0.35 more. Two anions are bonded within 2.1 Å, or 2.3 with Cl. A metal's count of O leaves out an added O₂. Its bond to O is broken or made if it passes that length by 0.15 Å on both sides. Coordinates are in Å from the middle of the defect's anions, or from the O that has most of a lone hole, as are a form's distances to the chosen site and to other forms. The film's change leaves out any atom that is added or taken out, with its bonds.", "film's_making": "The film is modelled by 8 cubic, periodic and stoichiometric cells of 180 atoms, with no surface and no hydrogen of their own. A learned potential cooled each from a melt, at 10 K/ps from 1,900 to 700 K, at no pressure. r²SCAN relaxed the cells to zero pressure, though a cube keeps a shear stress of about 1 GPa, and aged them: it put a vacancy (neutral, and +2) or a proton at each O, or a hydride beside each metal atom, relaxed, undid that and relaxed again, and kept any form that was over 0.04 eV lower with no O–O or metal–metal bond. A wider search can still find lower ones. A sputtered or ALD film isn't made so, and its structure may differ.", "known_errors": "At 30 sites of ten such defects in three compositions, r²SCAN's search was repeated with up to twice the starts and other random shakes. Of their 55 forms, 51 kept their energy within 0.05 eV. The other four differed by 0.3 to 0.5 eV (20 to 35% of r²SCAN's mean gap), two each way, so a search can miss a lower form. The two that fell were among the five traps beside F or Cl, so the level (+1/−1) may well be too high, there by 0.15 eV. In cells four times as large, relaxed again in r²SCAN at the lower cutoff and with no new search, 55 formation energies moved by 0.13 eV, and 39 levels by 0.12 (root mean squares; both about 9% of that gap). Those of charged added O, of two holes and of two trapped electrons moved by up to 0.5. At the same structures, 16 r²SCAN levels differed in VASP by 0.04 eV, and 47 formation energies by 0.08 (root mean squares; 3 and 6% of that gap). From each method's conduction edge, 27 two-electron levels of added O, and of N, F or Cl in an O's place, lay on average 0.60 eV higher in r²SCAN than in the RPA with G₀W₀'s edge, and 0.42 higher in HSE06 (20 and 14% of G₀W₀'s gap). DD-PBE0's and HISS's differed from the RPA's by 2 and 4% of it (root mean squares).", "lab_check": "No energy or level of this defect in an amorphous film was compared with a measurement, so those and their trends with composition are unchecked. In crystals, the enthalpies of making ZnF₂ and GaF₃ from their metals' oxides and F₂, with O₂ given off, were compared with measured ones, at 298 K and with r²SCAN's harmonic modes. HSE06's were 2.5% off (0.05 eV for each F; a root mean square), within our bar of 0.2 eV, r²SCAN's and DD-PBE0's 3%, and HISS's 6%. In crystalline In₂O₃ and ZnO, r²SCAN's search found no form that traps further electrons. That agrees with measured films of In₂O₃ and (Mg,Zn)O, in which F is a shallow donor, though most of their F gives no carrier. HSE06's gap of amorphous InGaZnO₄ is 21% under measured ones, and DD-PBE0's and HISS's are 8 to 9% over.", "cell": {"atoms": "In24 Ga48 O108", "side_Å": 12.97, "film's_density_g/cm³": 5.82}, "site": "cell 3, site 164 (InGa2), an O that was chosen at random, apart from its cell's others", "that_O_in_the_perfect_film": {"its_metals_(and_how_many_O_each_has)": "Ga at 1.94 Å (5 O), Ga at 1.97 Å (5 O), In at 2.19 Å (6 O)", "Bader_charge_e": -1.31, "electron's_potential_energy_over_the_mean_at_O_eV": 0.69, "atoms_within_3.5_Å_of_it_xyz": "O 0.00 0.00 0.00; Ga 1.28 0.43 1.40; Ga -0.41 1.88 -0.41; In 0.98 -1.27 -1.49; O 1.10 2.16 0.78; O 0.30 -0.77 2.57; Ga -1.52 -1.28 1.84; O 2.65 -0.05 -1.22; O -2.33 1.67 -0.78; O -0.79 -2.43 -1.53; O -2.15 0.55 1.99; O 2.77 -0.94 1.28; O 0.16 2.40 -2.12; O 0.16 -0.47 -3.29; O 1.33 -3.07 -0.03; O -2.79 -1.97 0.59"}, "cell's_gap_eV": {"r²SCAN": 1.88, "HSE06": 2.96, "DD-PBE0": 3.99, "HISS": 3.95, "HSE06, relaxed": 3.03}, "calculated_static_permittivity_in_the_correction": 12.8, "charges": [{"charge": "+1", "starting_structures": "25", "it_is": "a fluoride ion", "its_anions": [{"atom": "F", "its_metals_(and_how_many_O_each_has)": "Ga at 2.00 Å (4 O), In at 2.22 Å (5 O)", "Bader_charge_e": -0.81}], "from_the_chosen_site_Å": 0.32, "film's_change": {"furthest_move": "Ga by 0.46 Å"}, "atoms_within_3.5_Å_xyz": "F 0.00 0.00 0.00; Ga 1.18 0.75 1.44; In 0.97 -1.10 -1.67; O 0.18 -0.47 2.52; O 0.72 2.37 0.74; Ga -1.65 -1.02 1.83; Ga -0.65 2.62 -0.52; O -0.86 -2.12 -1.58; O 2.49 0.24 -1.27; O 2.64 -0.62 1.23; O -2.23 0.83 1.92; O 1.25 -2.82 -0.11; O -0.76 -2.73 1.61; Ga -0.64 -3.20 -0.18; O -2.44 2.04 -0.81; In 1.30 -2.34 1.97; O 0.04 -0.17 -3.33; O -2.90 -1.67 0.55", "its_own_atoms'_wavenumbers_cm⁻¹": [384, 250, 204], "formation_energy_eV": {"r²SCAN": -1.45, "HSE06": -1.26, "DD-PBE0": -0.85, "HISS": -0.95, "HSE06, relaxed": -1.22}, "of_which_the_images'_correction_in_r²SCAN_eV": 0.11, "to_add_for_a_free_energy_eV": {"against": "1 bar of F₂ and 0.2 bar of O₂", "100 °C": -0.07, "400 °C": -0.12}}, {"charge": "−1", "starting_structures": "48, of which 35 shared their charge with a band, or had no bond to hold it and 1 trapped their charge on other atoms", "it_is": "a fluoride ion, with two electrons trapped near it", "its_anions": [{"atom": "F", "its_metals_(and_how_many_O_each_has)": "Ga at 1.97 Å (4 O), In at 2.17 Å (5 O)", "Bader_charge_e": -0.8}], "trapped_electrons": {"of_the_highest_filled_level": "Ga with 3 O has 19% (and gains 0.61 e), In with 4 O has 18% (and gains 0.59 e)", "closest_of_those_metals": "Ga–In at 2.66 Å, against 3.21 in the perfect film"}, "from_the_chosen_site_Å": 0.26, "film's_change": {"furthest_move": "O by 2.86 Å", "move_over_0.5_Å": "3 O, 1 Ga and 1 In", "bonds_broken": "1 In–O and 3 Ga–O", "bonds_made": "3 In–O and 4 Ga–O"}, "atoms_within_3.5_Å_xyz": "F 0.00 0.00 0.00; Ga 1.09 0.63 1.52; In 0.97 -1.13 -1.57; O 0.65 2.30 0.89; O 0.03 -0.66 2.49; Ga -0.65 2.62 -0.44; O 2.53 0.18 -1.20; O -0.83 -2.26 -1.51; Ga -1.57 -1.55 1.92; O 2.63 -0.67 1.32; O 1.38 -2.77 -0.05; O -2.40 1.94 -0.70; O 0.04 -0.16 -3.19; O 0.13 2.70 -2.09; In 1.30 -2.45 2.04; O -2.94 -1.71 0.72", "its_own_atoms'_wavenumbers_cm⁻¹": [414, 263, 214], "trapped_electrons'_Kohn–Sham_level_from_the_conduction_edge_eV": {"r²SCAN": -0.98, "HSE06": -1.67, "DD-PBE0": -2.61, "HISS": -2.33, "HSE06, relaxed": -1.7}, "formation_energy_eV": {"r²SCAN": 0.78, "HSE06": 0.62, "DD-PBE0": 0.19, "HISS": 0.35, "HSE06, relaxed": 0.59}, "of_which_the_images'_correction_in_r²SCAN_eV": 0.07, "to_add_for_a_free_energy_eV": {"against": "1 bar of F₂ and 0.2 bar of O₂", "100 °C": -0.06}}], "between_the_charges'_forms_in_r²SCAN_Å": {"+1 and −1": 0.1}, "levels_from_the_conduction_edge_eV": {"(+1/−1)": {"r²SCAN": 1.12, "HSE06": 0.94, "DD-PBE0": 0.52, "HISS": 0.65, "HSE06, relaxed": 0.9}}, "stablest_of_these_charges_at_the_conduction_edge,_before_any_hop": {"r²SCAN": "+1", "HSE06": "+1", "DD-PBE0": "+1", "HISS": "+1", "HSE06, relaxed": "+1"}, "those_methods_agree_on_it": true, "formation_energy_of_this_site's_bare_vacancy,_before_any_settling_elsewhere,_by_charge_eV": {"+2": {"r²SCAN": 2.43, "HSE06": 2.55, "DD-PBE0": 3.43, "HISS": 3.47, "HSE06, relaxed": 2.62}, "0": {"r²SCAN": 4.02, "HSE06": 3.74, "DD-PBE0": 3.78, "HISS": 4.0, "HSE06, relaxed": 3.74}}, "energy_of_filling_it_from_½F₂,_with_electrons_at_the_conduction_edge_eV": {"from charge 0 to +1": {"r²SCAN": -5.47, "HSE06": -5.0, "DD-PBE0": -4.63, "HISS": -4.96, "HSE06, relaxed": -4.96}, "from charge +2 to +1": {"r²SCAN": -3.88, "HSE06": -3.81, "DD-PBE0": -4.28, "HISS": -4.42, "HSE06, relaxed": -3.83}}, "if_it_parts_into_that_vacancy_and_a_distant_ion": {"added_ions_compared_in_this_cell": 2, "formation_energy_of_the_lowest_at_−1_eV": {"r²SCAN": -3.27, "HSE06": -3.2, "DD-PBE0": -3.7, "HISS": -3.88, "HSE06, relaxed": -3.23}, "its_sum_with_the_neutral_vacancy's_eV": {"r²SCAN": 0.76, "HSE06": 0.54, "DD-PBE0": 0.08, "HISS": 0.13, "HSE06, relaxed": 0.51}, "that_sum_over_the_searched_form_at_−1_eV": {"r²SCAN": -0.03, "HSE06": -0.08, "DD-PBE0": -0.11, "HISS": -0.22, "HSE06, relaxed": -0.08}, "level_(+1/−1)_with_that_sum,_from_the_conduction_edge_eV": {"r²SCAN": 1.1, "HSE06": 0.9, "DD-PBE0": 0.46, "HISS": 0.54, "HSE06, relaxed": 0.86}}, "notes": ["At charge −1, the film doesn't go back once the defect is undone, but in r²SCAN stays 0.71 eV over where it began.", "In r²SCAN, HSE06, DD-PBE0, HISS and relaxed HSE06 it's a shallow donor here, unless the ion can leave its site behind, and this form at −1 is at most metastable."], "note_on_the_runs": "A run of rough relaxations has up to four, with the time of all and the steps of the longest.", "run_times": ["rough r²SCAN relaxations of a search, in our DFT code, 30 runs (180 atoms): 127 to 4,173 s each on 4 vCPUs (AMD EPYC, Intel Xeon).", "relaxations with a learned potential, and not DFT (180 atoms): 8 s on one shared H100.", "r²SCAN relaxation and single point, in our DFT code, 4 runs (180 atoms): 154 to 606 s each on 8 vCPUs (AMD EPYC, Intel Xeon).", "single points in HSE06, DD-PBE0, HISS, with the search for lower states, in our DFT code, 2 runs (180 atoms): 44 to 56 s each on one H100.", "HSE06 relaxation and single point, in our DFT code, 2 runs (180 atoms): 25 to 26 s each on one H100.", "r²SCAN force constants by finite differences, in our DFT code, 3 runs (180 atoms): 221 to 463 s each on 8 vCPUs (AMD EPYC, Intel Xeon).", "the molecule F₂ in each method, with its modes, in our DFT code (2 atoms): 392 s on 8 vCPUs (Intel Xeon).", "the molecule O₂ in each method, in our DFT code (2 atoms): 44 s on one H200.", "rough r²SCAN relaxations of a search, in our DFT code (180 atoms): 57 s on 8 vCPUs (AMD EPYC).", "single points in HSE06, DD-PBE0, HISS, with the search for lower states, in our DFT code (180 atoms): 37 s on one H200.", "HSE06 relaxation and single point, in our DFT code (180 atoms): 19 s on one H200.", "single points in r²SCAN, HSE06, DD-PBE0, HISS, with the search for lower states, in our DFT code (180 atoms): 122 s on one H200.", "single points in HSE06, with the search for lower states, in our DFT code (180 atoms): 35 s on one H200."]}